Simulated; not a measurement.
{"formula": "Cs2MoCl4F2", "space_group": "C2/m", "property": "band gap", "method": {"name": "HSE06, without phonons or spin–orbit coupling", "program": "dft", "known_error": "In our one test on a magnet of a 4d or 5d metal HSE06's gap was about 2 eV wider than the measured one, and in 44 magnetic insulators of 3d metals it missed by 0.7 eV on average."}, "notes": ["Whether the gap is direct is judged in the zone of the magnetic cell, which is twice as large as the crystal's primitive cell and folds its bands.", "An atomic sphere holds only a third to three quarters of a 4d or 5d ion's spin.", "The remaining notes are on the crystal's structure and ground state.", "r²SCAN+U+rVV10 can choose the wrong magnetic order, or give one to a crystal that really has none."], "caution": "The crystal's structure or ground state is in some doubt; see the notes after the results.", "structure": {"cell": {"a": 9.839, "b": 10.324, "c": 6.943, "beta": 134.39}, "sites": [["Cs", "4g", 0, 0.2821, 0], ["Mo", "2c", 0, 0, 0.5], ["Cl", "4h", 0, 0.2365, 0.5], ["Cl", "4i", 0.1937, 0, 0.9756], ["F", "4i", 0.2294, 0, 0.5744]], "relaxed_in": "r²SCAN+U+rVV10 (U = 2.7 eV on Mo)", "starting_structure": "a calculated one, made by putting other elements into a structure from the Materials Project or the Crystallography Open Database and relaxing it with the learned potential PET-OMat"}, "values": {"band_gap_eV": 2.02, "gap_type": "direct", "least_direct_gap_eV": 2.02, "sizes_of_the_largest_moments_within_atomic_spheres_μB": {"Mo": 1.03}}, "ground_state": {"method": "r²SCAN+U+rVV10", "program": "dft", "energy_above_hull_meV_per_atom": 14, "band_gap_eV": 1.76, "magnetic_order": "antiferromagnetic"}, "notes_on_the_results": {"notes": ["The remaining notes are on the crystal's structure and ground state.", "The gap in r²SCAN+U+rVV10 may be too narrow, but a U on Mo or W can also open a gap in a crystal that is really a metal."]}, "run_times": {"this_property": ["HSE06 single point with band energies (18 atoms, 18 k-points, bands at 4 k-points, spin-polarised): 83 s on 16 vCPUs (Intel Xeon).", "HSE06 single point with band energies (18 atoms, 18 k-points, bands at 4 k-points, spin-polarised): 43 s on 32 vCPUs (Intel Xeon).", "PBEsol+U single point, 2 runs (18 atoms, 9 k-points, spin-polarised): 12 to 14 s each on 4 vCPUs (Intel Xeon).", "PBEsol+U search for the lowest filling of the orbitals (18 atoms, 9 k-points, spin-polarised, light settings): 2.8 min on 4 vCPUs (Intel Xeon).", "Together these used 58 vCPU-minutes."]}}